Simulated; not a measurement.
{"formula": "NdCoC2", "space_group": "Cc", "property": "orbital make-up of the electronic states", "method": {"name": "r²SCAN, with Löwdin's projections of the states", "program": "our DFT code", "known_error": "In our tests on 61 crystals, our DFT code and VASP agreed within 0.05 eV on a centre and 1 point on a share nine times in ten, but another choice of orbitals often changes a share by 10 to 60% of itself, and typically moves a centre by 0.1 eV, or by 0.3 for an early metal's d and 0.7 for a metal's p."}, "notes": ["Our DFT code projects the states on free atoms' orbitals, made orthogonal by Löwdin's method, and our own script averages over energy, so counts and shares are approximate.", "A shell's centre is the mean energy of the middle 80% of its filled states, over all its element's atoms, and its marks are the means around their 10% and 90% points. Its count includes its share of the bonds, so a formally empty shell has one too.", "Energies are from the Fermi level, and states are counted down to −12 eV, or −17 for Nd 5d and C 2p. A shell may have gaps between its marks, so its centre is a mean and needn't be a level. Weight in a distant band can pull a mark far out, and the centre too.", "Densities of states are of both spins, and are converged to about 5%, except beside narrow peaks and in dips. Those at the Fermi level are averaged over about 0.1 eV, so beside a steep edge they take in its tail.", "The rest of the states lies in shells that aren't named, such as most elements' outer s, or in no orbital, as between the atoms. Most metals' empty p shells aren't projected on, so their neighbours' counts and shares take in part of that weight.", "The d shell of Nd is wide enough to take in part of the neighbours' states, so its weight in the filled states and at the Fermi level can be too high.", "The remaining notes are on the crystal's structure and ground state.", "Nd is calculated as trivalent, with its 4f electrons held in the core, so their moment and levels are left out. Its PAW file is pslibrary's, regenerated with an added f projector that was set by agreement with VASP."], "caution": "The crystal's structure or ground state is in some doubt; see the notes after the results.", "structure": {"cell": {"a": 5.352, "b": 5.358, "c": 7.361, "beta": 101.84}, "sites": [["Nd", "4a", 0, 0.0731, 0], ["Co", "4a", 0.0567, 0.4293, 0.6949], ["C", "4a", 0.3295, 0.1803, 0.7731], ["C", "4a", 0.4828, 0.0757, 0.9268]], "relaxed_in": "r²SCAN", "starting_structure": "a calculated one from the Materials Project"}, "values": {"filled_shells": {"Nd 5d": {"electrons_per_atom": 2.0, "centre_eV": -3.62, "lower_mark_eV": -9.5, "upper_mark_eV": -0.9}, "Co 3d": {"electrons_per_atom": 7.8, "centre_eV": -1.74, "lower_mark_eV": -4.5, "upper_mark_eV": -0.6}, "C 2p": {"electrons_per_atom": 3.2, "centre_eV": -5.05, "lower_mark_eV": -9.8, "upper_mark_eV": -1.7}}, "states_at_the_fermi_level_per_eV_per_atom": 0.16, "mean_states_per_eV_per_atom_in_ranges_from_the_fermi_level": {"−1.5 to 0 eV": 0.79, "−0.3 to 0 eV": 0.29, "0 to 0.3 eV": 0.22, "0 to 1.5 eV": 0.33}, "shares_at_the_fermi_level_percent": {"Co 3d": 55, "Nd 5d": 21, "C 2p": 18, "the rest": 5}, "states_at_the_fermi_level_per_eV_per_atom_of_its_element": {"Nd 5d": 0.13, "Co 3d": 0.34, "C 2p": 0.057}}, "ground_state": {"method": "r²SCAN", "program": "our DFT code", "energy_above_hull_meV_per_atom": 0, "magnetic_order_without_4f_moments": "antiferromagnetic", "kind_of_order_is_decided_in_this_method": false}, "notes_on_the_results": {"notes": ["Within 1.5 eV of the Fermi level the density of states, per eV and atom and averaged over about 0.1 eV, is highest (1.28) at −1.10 eV. It stays above half of that from −2.28 to −0.63 eV, which reaches beyond those 1.5 eV. Within 1.5 eV of the Fermi level it is lowest (0.13) at +0.05 eV.", "The remaining notes are on the crystal's structure and ground state.", "The magnetic order is undecided, since the lowest states are too close to rank with confidence. Only some starts reach its moments, and DFT often gives such a metal moments that the real one lacks, so this one's may not be real."]}, "run_times": {"this_property": ["Our DFT code, r²SCAN single point with density of states (16 atoms, 245 k-points, 1,404-point k-mesh for the density of states, spin-polarised): 2.4 min on 16 vCPUs (AMD EPYC)."]}}